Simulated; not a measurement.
{"material": "amorphous SiO₂/largely crystalline HfO₂ with an oxide layer of 50% Gd and 50% Ta", "family": "dipole layers between amorphous silica and largely crystalline hafnia", "design": {"dopant": "Gd", "codopant": "Ta", "share": 50}, "added_cations_1e14_per_cm2": {"Gd": 3.63, "Ta": 3.63}, "method": "Learned potentials made this structure. NEP89 quenched the two films, and PET-MAD relaxed them, and then, with every mass set to 25 u, melted the middle of the stack at 5000 K, held it at 3200 K for 4.5 ps, cooled it to 1400 K in 9 ps and then to 100 K, and relaxed it. r²SCAN in VASP at 420 eV (PAW, Γ point, dipole correction) then relaxed it for up to 12 steps, towards 0.12 eV/Å. Atoms tagged 0 stayed where the potentials put them, and those tagged 2 moved as one body. A threshold shift is the vacuum step of a blank, which is the same stack with a layer of HfO₂, less this stack's. The learned potential is poor for open 4f shells, so it melted Y in place of Gd, and only the DFT relaxation tells the two apart. There Gd is trivalent, with its 4f electrons held in the core, so their levels are left out of the gap. Our DFT code has no PAW file of Eu, Gd or Yb with 4f in the core, so VASP calculated these cells. The undoped ones are our DFT code's.", "check_against_measurements": "This method missed its check: for six elements, differences between mean shifts were 0.32 V off, where 0.25 was allowed and predicting no change gives 0.44. That supports a large change's direction, and not its size. The other quantities are unchecked. Measured with Gd alone, in other stacks: about −0.35 V from a cap of unknown dose, though +0.11 V without the gate's silicon overlayer (Caraveo-Frescas et al., Applied Physics Letters, 2012).", "limits": "There is no silicon channel, gate metal or fixed charge, and the layer was put at the interface by hand. The potentials have no explicit long-range electrostatics. PET-MAD's energies favour large dipoles more than r²SCAN's do, so it probably exaggerates differences between layers. The slab's free faces can set its gap. The melt's height is fixed by an assumed volume for each oxide, which the added thickness mostly repeats.", "note": "This is one small glass. Its step scatters from glass to glass by 0.6 to 1.2 V, depending on the layer, so only the mean of many is a prediction. A state's shares are of its weight inside VASP's PAW spheres, and another division would give other shares.", "zero_of_the_shifts": "The blank only adds HfO₂ to HfO₂, which should shift nothing, yet its vacuum step lies 0.26 ± 0.05 V from that of the stack with no layer, for an unknown cause. So the zero of these shifts is unsure by about that much, and those from the blank were mostly more negative than the measured ones. This layer's mean shift is negative from the blank and positive from the stack with no layer, so the calculation doesn't show which way it moves a threshold.", "threshold_shift_of_all_cells_V": {"mean": -0.164, "standard_error": 0.07, "cells": 128, "mean_from_the_stack_with_no_layer": 0.1}, "r2SCAN": {"vacuum_step_hafnia_less_silica_eV": -0.505, "slab_gap_eV": 3.403, "highest_filled_state_shares": {"Si": 0.0, "O": 0.95, "Hf": 0.05, "Gd": 0.0, "Ta": 0.0}, "lowest_empty_state_shares": {"Si": 0.01, "O": 0.15, "Hf": 0.09, "Gd": 0.01, "Ta": 0.75}, "threshold_shift_V": -0.891, "largest_force_left_eV_per_angstrom": 0.129, "dopants": {"Gd": {"effective_coordination_number": 4.89, "oxygen_bond_angstrom": 2.264, "share_of_its_oxygens_on_Si": 0.67, "share_of_its_oxygens_on_Hf": 0.33}, "Ta": {"effective_coordination_number": 4.78, "oxygen_bond_angstrom": 1.935, "share_of_its_oxygens_on_Si": 0.35, "share_of_its_oxygens_on_Hf": 0.6}}, "Si_O_Si_bridges": 38, "oxygens_on_one_Si": 20, "O_O_bonds": 0}, "structure_from_the_learned_potentials": {"cell_angstrom": [10.5, 10.5, 29.0], "elements": "Si O O Si O O O O O O O O O O Si O O O O Si O Si O Si O O O Si O O Si O Si Si O O O O O Si O O Si Si Si Si Si O O O O O O Si Si O O O Si Si Si Si O O O O O O Si Si O O O O Hf O O Hf Hf O O Hf O O O O O Hf Hf O O Hf Hf O O Hf O O O O O Hf O O O Hf Hf Hf O O Hf O O O Hf O O O O O O O O Hf O Hf Hf Hf Hf O O O O O O O O Hf Hf Hf Hf O O O O O O Gd O O Ta Ta Ta O O Ta O Gd O O Gd O Gd O O O O O", "tags": "100111110011010010000000101011011001100100010100000110010011110011111001221221222221111112221121211121212221121212221122112211212111221212221111111111111111111111111111", "positions_angstrom": [[5.959, 5.882, 9.516], [6.033, 1.217, 6.051], [3.886, 8.082, 8.367], [5.322, 5.479, 16.855], [3.287, 2.691, 12.016], [0.496, 5.615, 12.158], [9.905, 0.635, 9.666], [6.773, 4.648, 10.156], [4.447, 2.524, 7.778], [1.002, 2.716, 5.014], [3.171, 0.408, 13.477], [7.223, 2.129, 10.719], [8.086, 0.843, 7.737], [2.139, 7.719, 9.769], [3.244, 1.565, 8.307], [6.092, 9.52, 7.583], [1.357, 3.791, 10.52], [9.304, 9.105, 7.786], [6.905, 5.936, 5.78], [1.547, 9.244, 5.618], [5.449, 5.414, 8.03], [9.769, 4.477, 8.247], [0.288, 3.91, 7.146], [2.596, 6.413, 5.741], [9.167, 3.895, 11.279], [10.462, 9.365, 5.339], [9.235, 7.688, 10.994], [6.982, 0.121, 6.753], [6.906, 8.455, 11.953], [4.638, 6.445, 10.35], [2.14, 1.703, 5.629], [7.791, 9.66, 9.888], [7.792, 8.112, 10.57], [4.805, 9.402, 8.554], [7.857, 9.764, 5.685], [8.767, 3.341, 8.845], [3.218, 8.001, 12.014], [8.753, 5.523, 7.556], [1.642, 5.239, 5.143], [2.049, 2.47, 11.042], [5.622, 3.816, 5.878], [9.032, 7.354, 5.722], [8.516, 5.862, 5.992], [5.908, 1.215, 15.278], [4.952, 2.414, 6.227], [10.436, 0.418, 11.214], [9.152, 8.893, 6.15], [4.192, 6.049, 5.721], [2.104, 0.169, 5.077], [2.278, 7.878, 5.036], [9.487, 4.816, 5.132], [2.676, 1.685, 9.782], [0.925, 9.718, 11.234], [5.515, 5.344, 6.394], [2.284, 7.912, 8.118], [4.788, 9.184, 10.2], [2.138, 6.531, 7.296], [2.01, 1.713, 7.265], [8.836, 10.331, 8.778], [3.75, 7.824, 10.486], [0.064, 4.698, 10.952], [7.938, 3.482, 10.262], [3.814, 0.082, 8.145], [1.738, 9.137, 7.221], [10.368, 5.37, 9.46], [9.177, 0.428, 12.287], [6.957, 7.182, 9.529], [6.569, 2.609, 15.807], [0.933, 1.75, 16.794], [0.465, 4.179, 5.556], [3.65, 2.209, 5.279], [6.062, 10.278, 16.08], [7.331, 10.063, 23.92], [2.083, 3.052, 23.937], [7.27, 8.467, 19.736], [2.083, 10.056, 23.925], [4.526, 6.549, 23.986], [4.69, 8.904, 17.062], [5.955, 3.052, 22.445], [9.77, 3.056, 23.983], [7.33, 3.059, 23.913], [0.71, 10.057, 22.453], [9.772, 6.559, 23.977], [2.051, 3.136, 14.492], [4.322, 1.607, 15.625], [8.411, 10.391, 19.374], [3.647, 3.477, 19.314], [2.456, 4.854, 19.946], [1.168, 8.051, 15.938], [2.083, 6.559, 23.935], [4.526, 3.047, 23.981], [0.712, 3.058, 22.462], [2.484, 8.225, 19.868], [2.353, 6.648, 15.373], [10.096, 4.806, 22.168], [6.918, 1.279, 19.768], [2.119, 8.304, 21.973], [0.99, 9.775, 20.302], [6.094, 9.994, 20.358], [3.849, 9.171, 18.773], [7.367, 8.306, 21.968], [6.572, 7.368, 13.62], [10.094, 8.308, 22.162], [6.004, 0.935, 13.685], [2.122, 4.809, 21.98], [8.625, 8.307, 23.55], [3.375, 1.299, 23.558], [7.171, 4.71, 19.737], [4.841, 6.971, 17.112], [7.369, 4.814, 21.964], [3.161, 9.0, 13.845], [4.526, 10.049, 23.984], [6.891, 8.679, 17.717], [9.772, 10.057, 23.976], [8.622, 1.307, 23.547], [7.366, 1.307, 21.962], [2.386, 2.276, 17.223], [6.562, 6.586, 20.174], [10.094, 1.31, 22.163], [4.839, 1.3, 22.162], [3.484, 6.503, 19.816], [5.052, 3.465, 13.755], [4.844, 4.803, 22.17], [3.375, 8.299, 23.559], [0.95, 6.568, 20.304], [4.306, 2.725, 17.64], [8.622, 4.806, 23.55], [10.219, 9.809, 18.831], [5.956, 10.053, 22.451], [0.031, 6.452, 16.531], [8.453, 2.671, 19.242], [0.711, 0.835, 15.538], [2.119, 1.312, 21.974], [4.843, 8.3, 22.168], [0.181, 1.259, 18.212], [7.332, 6.558, 23.929], [1.227, 8.221, 18.176], [0.713, 6.557, 22.458], [5.961, 6.553, 22.456], [3.378, 4.8, 23.564], [10.407, 6.551, 18.526], [5.631, 1.417, 18.303], [0.692, 3.265, 20.251], [6.187, 3.112, 20.391], [8.361, 3.257, 13.941], [1.154, 8.577, 13.976], [8.384, 0.464, 15.214], [7.002, 0.405, 11.857], [7.933, 8.127, 14.848], [9.18, 7.958, 19.295], [7.984, 9.432, 16.149], [6.742, 4.043, 14.337], [10.146, 3.289, 18.738], [9.727, 9.208, 16.853], [3.0, 9.167, 15.958], [3.526, 2.248, 13.861], [9.079, 5.017, 18.915], [1.756, 4.764, 16.051], [0.003, 3.162, 16.721], [4.956, 8.173, 14.303], [9.83, 1.677, 14.058], [6.414, 5.492, 15.626], [0.729, 7.712, 11.858], [6.029, 4.663, 18.088], [6.837, 5.514, 13.086], [0.794, 1.709, 11.812], [4.036, 4.5, 16.547], [1.18, 4.839, 18.308]]}, "structure_after_r2SCAN": {"cell_angstrom": [10.5, 10.5, 29.0], "elements": "Si O O Si O O O O O O O O O O Si O O O O Si O Si O Si O O O Si O O Si O Si Si O O O O O Si O O Si Si Si Si Si O O O O O O Si Si O O O Si Si Si Si O O O O O O Si Si O O O O Hf O O Hf Hf O O Hf O O O O O Hf Hf O O Hf Hf O O Hf O O O O O Hf O O O Hf Hf Hf O O Hf O O O Hf O O O O O O O O Hf O Hf Hf Hf Hf O O O O O O O O Hf Hf Hf Hf O O O O O O Gd O O Ta Ta Ta O O Ta O Gd O O Gd O Gd O O O O O", "tags": "100111110011010010000000101011011001100100010100000110010011110011111001221221222221111112221121211121212221121212221122112211212111221212221111111111111111111111111111", "positions_angstrom": [[6.007, 5.849, 9.504], [6.033, 1.217, 6.051], [3.886, 8.082, 8.367], [5.666, 5.406, 16.857], [3.44, 2.559, 12.03], [0.402, 5.657, 12.207], [9.927, 0.648, 9.653], [6.798, 4.6, 10.14], [4.447, 2.524, 7.778], [1.002, 2.716, 5.014], [3.555, 0.214, 13.45], [7.283, 2.08, 10.711], [8.086, 0.843, 7.737], [2.175, 7.669, 9.771], [3.244, 1.565, 8.307], [6.092, 9.52, 7.583], [1.475, 3.863, 10.723], [9.304, 9.105, 7.786], [6.905, 5.936, 5.78], [1.547, 9.244, 5.618], [5.449, 5.414, 8.03], [9.769, 4.477, 8.247], [0.288, 3.91, 7.146], [2.596, 6.413, 5.741], [9.208, 3.851, 11.253], [10.462, 9.365, 5.339], [9.394, 7.701, 10.83], [6.982, 0.121, 6.753], [7.093, 8.319, 11.944], [4.695, 6.413, 10.331], [2.14, 1.703, 5.629], [7.828, 9.621, 9.863], [7.906, 8.056, 10.509], [4.805, 9.402, 8.554], [7.857, 9.764, 5.685], [8.773, 3.327, 8.819], [3.298, 7.924, 12.01], [8.753, 5.523, 7.556], [1.642, 5.239, 5.143], [2.152, 2.483, 11.096], [5.622, 3.816, 5.878], [9.032, 7.354, 5.722], [8.516, 5.862, 5.992], [6.205, 1.13, 15.345], [4.952, 2.414, 6.227], [10.547, 0.402, 11.164], [9.152, 8.893, 6.15], [4.192, 6.049, 5.721], [2.104, 0.169, 5.077], [2.278, 7.878, 5.036], [9.487, 4.816, 5.132], [2.679, 1.751, 9.766], [1.071, 9.733, 11.097], [5.515, 5.344, 6.394], [2.284, 7.912, 8.118], [4.831, 9.15, 10.191], [2.138, 6.531, 7.296], [2.01, 1.713, 7.265], [8.854, 10.338, 8.772], [3.798, 7.781, 10.468], [0.09, 4.7, 10.994], [7.971, 3.445, 10.249], [3.814, 0.082, 8.145], [1.738, 9.137, 7.221], [10.434, 5.299, 9.465], [9.334, 0.339, 12.283], [7.031, 7.128, 9.502], [6.786, 2.565, 15.888], [1.337, 1.609, 16.802], [0.465, 4.179, 5.556], [3.65, 2.209, 5.279], [6.365, 10.163, 16.085], [7.756, 9.926, 23.882], [2.508, 2.915, 23.899], [7.659, 8.323, 19.73], [2.508, 9.92, 23.887], [4.952, 6.412, 23.948], [5.018, 8.825, 17.095], [6.38, 2.915, 22.407], [10.196, 2.919, 23.945], [7.756, 2.922, 23.875], [1.135, 9.92, 22.415], [10.197, 6.422, 23.939], [2.322, 2.942, 14.509], [4.602, 1.484, 15.644], [8.778, 10.263, 19.301], [4.063, 3.408, 19.278], [2.834, 4.736, 19.906], [1.472, 7.995, 15.952], [2.508, 6.422, 23.897], [4.952, 2.91, 23.943], [1.138, 2.921, 22.424], [2.835, 8.108, 19.851], [2.669, 6.639, 15.232], [10.521, 4.67, 22.13], [7.303, 1.148, 19.744], [2.544, 8.168, 21.935], [1.342, 9.636, 20.279], [6.508, 9.86, 20.34], [4.185, 9.09, 18.792], [7.792, 8.169, 21.93], [6.869, 7.218, 13.615], [10.519, 8.171, 22.124], [6.327, 0.911, 13.752], [2.547, 4.672, 21.942], [9.05, 8.17, 23.512], [3.8, 1.162, 23.52], [7.566, 4.57, 19.708], [5.16, 6.894, 17.108], [7.794, 4.678, 21.926], [3.433, 8.811, 13.874], [4.951, 9.912, 23.946], [7.221, 8.552, 17.717], [10.197, 9.92, 23.938], [9.047, 1.17, 23.509], [7.791, 1.171, 21.924], [2.771, 2.14, 17.275], [6.968, 6.448, 20.158], [10.52, 1.173, 22.125], [5.264, 1.163, 22.124], [3.827, 6.395, 19.741], [5.292, 3.352, 13.738], [5.27, 4.666, 22.132], [3.8, 8.162, 23.521], [1.325, 6.441, 20.28], [4.697, 2.619, 17.618], [9.048, 4.67, 23.512], [10.584, 9.678, 18.801], [6.382, 9.916, 22.413], [0.416, 6.35, 16.529], [8.823, 2.549, 19.198], [1.081, 0.658, 15.573], [2.544, 1.175, 21.936], [5.268, 8.164, 22.13], [0.563, 1.118, 18.212], [7.757, 6.421, 23.891], [1.577, 8.11, 18.162], [1.138, 6.421, 22.42], [6.386, 6.416, 22.418], [3.803, 4.663, 23.526], [10.783, 6.419, 18.524], [5.995, 1.288, 18.292], [1.098, 3.132, 20.224], [6.592, 2.98, 20.362], [8.633, 3.149, 14.0], [1.384, 8.579, 14.019], [8.683, 0.394, 15.294], [7.134, 0.323, 11.858], [8.216, 8.05, 14.805], [9.551, 7.828, 19.258], [8.293, 9.309, 16.164], [6.998, 3.934, 14.324], [10.535, 3.158, 18.713], [10.061, 9.065, 16.828], [3.346, 9.05, 15.973], [3.819, 2.078, 13.852], [9.464, 4.898, 18.904], [2.13, 4.708, 15.983], [0.398, 3.016, 16.698], [5.245, 8.013, 14.213], [10.15, 1.566, 14.099], [6.713, 5.436, 15.576], [0.841, 7.752, 11.902], [6.434, 4.604, 18.059], [7.099, 5.374, 13.042], [0.893, 1.681, 11.814], [4.39, 4.413, 16.544], [1.551, 4.723, 18.277]]}, "run_times": ["melt and quench of 2 cells with the learned potential PET-MAD, 64 runs (168 atoms): 2,312 to 5,656 s each on 4 vCPUs (AMD EPYC, Intel Xeon).", "r²SCAN relaxation in VASP, 128 runs (168 atoms): 1,260 to 5,704 s each on 16 vCPUs (AMD EPYC, Intel Xeon).", "HSE06 single point in VASP, 4 runs (168 atoms): 2,047 to 4,325 s each on 16 vCPUs (AMD EPYC)."]}